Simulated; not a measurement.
{"formula": "LaBiO2S", "space_group": "P2_1/m", "property": "band gap", "method": {"name": "HSE06, without phonons or spin–orbit coupling, but for the values that name the coupling", "program": "dft", "known_error": "In our tests on 56 compounds of Tl, Pb or Bi, HSE06 without spin–orbit coupling missed the measured gap by 0.5 eV on average, and was usually too wide."}, "notes": ["HSE06's band edges were sought on its k-mesh, at points where the ground state's bands lie at or near their edges, and where its own levels pointed to a narrower gap. So a place that symmetry doesn't fix is usually taken from those bands, and is only rough.", "The change that spin–orbit coupling makes to the gap is from HSE06 made self-consistent with it.", "In our tests on 16 gaps under 4 eV, HSE06 with the coupling was 0.2 eV narrower than measured on average, and it can be 1 eV narrower in an ionic crystal.", "Coordinates of k are in the reciprocal axes of the conventional cell."], "values": {"band_gap_eV": 3.4, "gap_type": "indirect", "valence_top_at": "zone-boundary point k = (0, 0, 0.5)", "conduction_bottom_at": "near k = (0.32, 0.37, 0.28)", "least_direct_gap_eV": 3.69, "least_direct_gap_at": "near k = (0.29, 0.36, 0.24)", "band_gap_with_spin_orbit_eV": 3.03, "least_direct_gap_with_spin_orbit_eV": 3.31}, "structure": {"cell": {"a": 6.617, "b": 4.132, "c": 7.788, "beta": 106.93}, "sites": [["La", "2e", 0.2023, 0.25, 0.4309], ["Bi", "2e", 0.1867, 0.25, 0.919], ["O", "2e", 0.9801, 0.25, 0.1033], ["O", "2e", 0.9846, 0.25, 0.6383], ["S", "2e", 0.5616, 0.25, 0.2874]], "relaxed_in": "r²SCAN", "starting_structure": "a calculated one from the Alexandria database"}, "ground_state": {"method": "r²SCAN", "program": "dft", "energy_above_hull_meV_per_atom": 43, "band_gap_eV": 2.88, "band_gap_with_spin_orbit_eV": 2.52, "magnetic_order": "none"}, "run_times": {"this_property": ["HSE06 single point with band energies, 2 runs (10 atoms): 13 s (24 k-points, bands at 3 k-points) and 21 s (50 k-points, bands at 10 k-points) on 16 vCPUs (AMD EPYC).", "HSE06+SOC single point with band energies (10 atoms, 24 k-points, bands at 3 k-points): 85 s on 16 vCPUs (AMD EPYC).", "Together these used 32 vCPU-minutes."]}}